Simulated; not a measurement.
{"formula": "Cs2La2PaS6", "space_group": "C2/m", "property": "Bader charges", "method": {"name": "r²SCAN+rVV10, with Bader's analysis of the density", "program": "our DFT code", "known_error": "In our tests on over 100 crystals, our DFT code's and VASP's mean charges of an element differed by 0.01 e in the median, and by about 0.3 e at most, in perchlorates, where our DFT code's match a calculation with all the electrons."}, "notes": ["A Bader charge is not an oxidation state: in a salt it's usually smaller, and in an alloy it also counts how the atoms share the space.", "Our own script averages the atoms' charges, and gives any maximum of the density on a bond between two like atoms of a non-metal or metalloid to those atoms.", "The values leave out spin–orbit coupling.", "The remaining notes are on the crystal's structure and ground state.", "Few compounds of Pa have been made, so a missing competing phase is likelier than usual.", "A partly filled 5f shell has several states in r²SCAN, and a calculation can end in one that is up to 0.1 eV per atom above the lowest, with another gap and another ranking of the magnetic orders.", "r²SCAN puts the filled 5f levels of protactinium too high and the empty ones too low, so the real gap may be much wider than r²SCAN's.", "With spin–orbit coupling a gap in r²SCAN+rVV10 is usually too narrow, so it needn't be nearer the real one than the gap without.", "r²SCAN+rVV10 can choose the wrong magnetic order, or give one to a crystal that really has none."], "caution": "The crystal's structure or ground state is in some doubt; see the notes after the results.", "values": {"mean_charges_e": {"Cs": 0.82, "La": 1.92, "Pa": 2.25, "S": -1.29}, "mean_basin_volumes_Å3": {"Cs": 38.8, "La": 21.6, "Pa": 20.5, "S": 35.2}}, "structure": {"cell": {"a": 7.332, "b": 12.612, "c": 8.496, "beta": 106.94}, "sites": [["Cs", "4g", 0, 0.1702, 0], ["La", "4h", 0, 0.3343, 0.5], ["Pa", "2c", 0, 0, 0.5], ["S", "4i", 0.2532, 0, 0.3178], ["S", "8j", 0.2196, 0.16, 0.6816]], "relaxed_in": "r²SCAN+rVV10", "starting_structure": "a calculated one from the Alexandria database"}, "ground_state": {"method": "r²SCAN+rVV10", "program": "our DFT code", "energy_above_hull_meV_per_atom": 32, "magnetic_order": "ferromagnetic", "kind_of_order_is_decided_in_this_method": false}, "notes_on_the_results": {"notes": ["The basins leave out 6% of the cell, where the density is under 0.001 electrons per bohr³.", "The remaining notes are on the crystal's structure and ground state.", "The ground state's moments on protactinium are the spins alone, without the orbital moments that spin–orbit coupling brings. The real moments on protactinium, and their order, may be quite different, or they may vanish.", "The magnetic order is undecided, since the lowest states are too close to rank with confidence."]}, "run_times": {"this_property": ["Our DFT code, r²SCAN+rVV10 single point with Bader charges (11 atoms, 100 k-points, spin-polarised): 32 s on 16 vCPUs (AMD EPYC)."]}}